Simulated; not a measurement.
{"formula": "ZrRhPdGa", "space_group": "I-4m2", "property": "electric field gradients and quadrupole couplings", "method": {"name": "r²SCAN", "program": "our DFT code", "known_error": "In our tests on 74 crystals, 83 quadrupole couplings of various elements lay typically 10% from the measured ones, and within 25% four times in five, though small ones can be far off."}, "notes": ["The gradients are for atoms at rest. Vzz is the tensor's principal value of largest size. A coupling is the size of eQVzz/h, for the isotope's tabulated quadrupole moment Q (Stone, IAEA, INDC(NDS)-0833, 2021).", "The gradient at Pd is what is left of large parts that cancel. In our repeats of gradients over 0.3 × 10²¹ V/m² that passed our other checks, our DFT code's and VASP's sizes differed by over a quarter at 3 of 36 sites of Pd and 12 of 55 of Pt."], "caution": "Some of these results are doubtful; see the notes after them.", "structure": {"cell": {"a": 4.103, "c": 7.54}, "sites": [["Zr", "2a", 0, 0, 0], ["Rh", "2c", 0, 0.5, 0.25], ["Pd", "2d", 0, 0.5, 0.75], ["Ga", "2b", 0, 0, 0.5]], "relaxed_in": "r²SCAN", "starting_structure": "a calculated one from the Alexandria database"}, "values": {"sites": {"Zr": {"Vzz_1e21_V_per_m2": -0.8, "asymmetry": 0.0, "isotope": "91Zr", "quadrupole_coupling_size_MHz": 3.4, "highest_NQR_line_MHz": 1.02}, "Rh": {"Vzz_1e21_V_per_m2": -4.71, "asymmetry": 0.0}, "Pd": {"Vzz_1e21_V_per_m2": -2.08, "asymmetry": 0.0, "isotope": "105Pd", "quadrupole_coupling_size_MHz": 33.2, "highest_NQR_line_MHz": 9.97}, "Ga": {"Vzz_1e21_V_per_m2": 1.61, "asymmetry": 0.0, "Vzz_axis": "along c", "isotope": "69Ga", "quadrupole_coupling_size_MHz": 6.68, "highest_NQR_line_MHz": 3.34}}}, "ground_state": {"method": "r²SCAN", "program": "our DFT code", "energy_above_hull_meV_per_atom": 40, "magnetic_order": "none"}, "notes_on_the_results": {"notes": ["By Löwdin's projections, Ga's p orbital along the axis of Vzz holds 0.85 electrons, and the two across it 0.84 each on average. These counts move charge from anions to cations, so they compare only between sites with like neighbours, and to about 0.03 electron. In our tests an imbalance of under 0.2 electron followed the gradient poorly.", "At Zr, Rh and Pd, a coarser mesh of k-points may change the gradient by up to a quarter, or by 0.04 × 10²¹ V/m² where it is small."]}, "run_times": {"this_property": ["Our DFT code, r²SCAN single point with electric field gradients (4 atoms, 16,000 k-points): 23 s on 16 vCPUs (AMD EPYC).", "Our DFT code, r²SCAN single point with electric field gradients (4 atoms, 6,400 k-points): 49 s on 4 vCPUs (AMD EPYC).", "Our DFT code, r²SCAN single point (4 atoms, 3,456 k-points): 36 s on 4 vCPUs (AMD EPYC).", "Together these used 12 vCPU-minutes."]}}